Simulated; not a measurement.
{"formula": "Dy3NiAlS7", "space_group": "P6_3", "property": "magnetic ordering temperature, exchange couplings and magnons", "method": {"name": "r²SCAN linear response, with a classical Monte Carlo", "program": "Our DFT code and UppASD 6.0.2"}, "notes": ["These values belong to the calculated collinear order, which may well not be the real one, and another order would have others.", "The spins are turned slightly, with all the electrons free to relax, and the energy is mapped on E = −Σ J e·e over pairs of unit vectors, so a positive J favours parallel spins.", "The model leaves out anisotropy, which can hold a collinear order against a small gain.", "The Curie–Weiss temperature is much rougher than an ordering temperature, and can have the wrong sign where couplings compete.", "A coupling's neighbours are the number of such pairs that an atom of its first site has, on average.", "With the same couplings, quantum spins S would have mean-field and Curie–Weiss temperatures (S + 1)/S times as large as these classical ones.", "The remaining notes are on the crystal's structure and ground state.", "Dy is calculated as trivalent, with its 4f electrons held in the core, so their moment and levels are left out. Its PAW file is pslibrary's, regenerated with an added f projector that was set by agreement with VASP.", "r²SCAN can choose the wrong magnetic order, or give one to a crystal that really has none."], "caution": "Some of these results are doubtful; see the notes after them.", "structure": {"cell": {"a": 9.545, "c": 6.142}, "sites": [["Dy", "6c", 0.156, 0.3768, 0], ["Ni", "2a", 0, 0, 0.3336], ["Al", "2b", "1/3", "2/3", 0.4254], ["S", "2b", "1/3", "2/3", 0.788], ["S", "6c", 0.0897, 0.5679, 0.2713], ["S", "6c", 0.101, 0.2322, 0.594]], "relaxed_in": "r²SCAN", "starting_structure": "a calculated one from the Materials Project"}, "values": {"neel_temperature_without_4f_moments_K": null, "mean_field_temperature_without_4f_moments_K": null, "curie_weiss_temperature_without_4f_moments_K": -116, "model_keeps_the_order": false, "magnon_bandwidth_meV": null, "mean_spins_with_what_they_induce_μB": {"Ni": 1.92}, "chief_couplings": [{"pair": "Ni–Ni", "distance_Å": 3.07, "neighbours": 2, "spins": "opposed", "J_meV": -15.0}, {"pair": "Ni–Ni", "distance_Å": 6.14, "neighbours": 2, "spins": "parallel", "J_meV": 0.23}, {"pair": "Ni–Ni", "distance_Å": 9.55, "neighbours": 6, "spins": "parallel", "J_meV": -0.08}]}, "ground_state": {"method": "r²SCAN", "program": "our DFT code", "energy_above_hull_meV_per_atom": 1, "magnetic_order_without_4f_moments": "antiferromagnetic"}, "notes_on_the_results": {"notes": ["In this calculation it is an insulator. The 4f spins of Dy are left out, since those electrons are held in the core. So these results are for the other spins alone. In the real crystal the 4f spins couple to those, which can change the order, its temperature and its magnons, most where the other spins' own couplings are weak.", "All of one atom's couplings add up to: Ni +30.0 meV. In such a sum each counts as positive where it favours this order. The model fades them out between 7 and 14 Å, and each sum is of the faded ones, though the chief couplings are given whole. In the model, parallel spins lie 30 meV per spin above this order, with the structure held.", "Cooled in UppASD, the model ends in a spiral or canted state, 0.26 meV per spin below this order. That gain is 1.7% of the cooled state's energy. In that state the Ni–Ni pairs at 9.55 Å that are parallel in this order have a mean cosine of −0.50, and the Ni–Ni pairs at 11.35 Å that are parallel in this order have a mean cosine of −0.50.", "In a classical Monte Carlo (UppASD) the cooled state orders at 12 K, against 118 K in mean field. Since that state isn't the collinear order that was calculated, neither of its temperatures is given as a value. Its couplings of over a twentieth of the strongest join the spins only into chains. The Monte Carlo's figure then rests on what little holds the order together, and on the shape of the sample that was simulated, so it isn't given as a value. Whether and where the real crystal orders would also depend on quantum fluctuations and on the anisotropy, which is left out.", "The response is on a k-mesh of 45 points, with a smearing of 0.05 eV.", "For Cr, Mn, Fe and Ni, r²SCAN's couplings are usually too strong (judging by Alaei et al., arXiv:2504.15764). Classical spins order too low, which partly hides that in the temperature.", "The remaining notes are on the crystal's structure and ground state.", "Without a U, the gap in r²SCAN of a compound with moments on an open d shell can be several times too narrow."]}, "run_times": {"this_property": ["Our DFT code, r²SCAN single point (24 atoms, 45 k-points, spin-polarised, light settings): 21 s on 16 vCPUs (AMD EPYC).", "Our DFT code, r²SCAN single point with exchange couplings (24 atoms, 45 k-points, spin-polarised): 5.3 min on 16 vCPUs (Intel Xeon).", "UppASD, classical Heisenberg Monte Carlo temperature scan with the model's ground state (2 spins and 50 couplings per cell, supercells of some thousands of spins): 3.2 min on 2 vCPUs (AMD EPYC).", "Together these used 96 vCPU-minutes."]}}